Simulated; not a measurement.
{"formula": "C7H8Cl3N4ORe", "space_group": "P-1", "property": "spin–orbit splittings at the band edges", "method": {"name": "r²SCAN with spin–orbit coupling", "program": "dft", "known_error": "In our tests on 11 semiconductors with no atom heavier than tellurium, r²SCAN's split-off energies were typically 5% under the measured ones (in Carrier and Wei, arXiv:cond-mat/0403409), while its gaps are usually too narrow, and its spin splittings have had only one test against measurement (Sakano et al., arXiv:1205.3005)."}, "notes": ["The bands, and so the gap, were made self-consistent with spin–orbit coupling, with no atom moved.", "The crystal has an inversion, which with time reversal keeps every level twofold, so no band's spins are split.", "Coordinates of k are in the reciprocal axes of the conventional cell."], "caution": "The crystal's structure or ground state is in some doubt; see the notes after the results.", "structure": {"cell": {"a": 6.733, "b": 7.399, "c": 12.209, "alpha": 104.14, "beta": 97.23, "gamma": 102.03}, "sites": [["Re", "2i", 0.1223, 0.1954, 0.2186], ["C", "2i", 0.058, 0.7643, 0.2468], ["C", "2i", 0.1925, 0.8795, 0.4591], ["C", "2i", 0.277, 0.1905, 0.4727], ["C", "2i", 0.2803, 0.0582, 0.5364], ["C", "2i", 0.3147, 0.3339, 0.8487], ["C", "2i", 0.32, 0.0671, 0.8985], ["C", "2i", 0.4421, 0.2477, 0.9056], ["O", "2i", 0.2795, 0.0825, 0.1484], ["N", "2i", 0.1302, 0.2068, 0.8087], ["N", "2i", 0.1295, 0.0431, 0.841], ["N", "2i", 0.1393, 0.9078, 0.3561], ["N", "2i", 0.1929, 0.0985, 0.3625], ["H", "2i", 0.0225, 0.6241, 0.263], ["H", "2i", 0.1719, 0.7687, 0.1908], ["H", "2i", 0.1653, 0.7362, 0.4694], ["H", "2i", 0.328, 0.3453, 0.4993], ["H", "2i", 0.3408, 0.0873, 0.6266], ["H", "2i", 0.3404, 0.4735, 0.833], ["H", "2i", 0.3565, 0.9506, 0.9286], ["H", "2i", 0.398, 0.6916, 0.0538], ["Cl", "2i", -0.0025, 0.6746, 0.9285], ["Cl", "2i", 0.1254, 0.6685, 0.6737], ["Cl", "2i", 0.3644, 0.4913, 0.311]], "relaxed_in": "r²SCAN+rVV10", "starting_structure": "a measured one from the Crystallography Open Database"}, "values": {"r²SCAN_gap_without_the_coupling_eV": 1.36, "r²SCAN_gap_with_the_coupling_eV": 1.32, "valence_top_at": "near k = (0.5, −0.5, 0.38)", "conduction_bottom_at": "zone-boundary point k = (0, 0.5, −0.5)", "valence_spin_splitting_meV": 0, "valence_spin_splitting_coefficient_α_eV_Å": 0, "conduction_spin_splitting_meV": 0, "conduction_spin_splitting_coefficient_α_eV_Å": 0}, "ground_state": {"method": "r²SCAN+rVV10", "program": "dft", "energy_above_hull_meV_per_atom": 279, "magnetic_order": "none"}, "notes_on_the_results": {"notes": ["Without the coupling, neither edge is a threefold level that lies clear of the other bands, so no split-off energy is given.", "The remaining notes are on the crystal's structure and ground state.", "In our tests on crystals of molecules, so narrow a gap in r²SCAN+rVV10 was typically 25 to 40% narrower than HSE06's."]}, "run_times": {"this_property": ["r²SCAN single point, 2 runs (48 atoms): 5 s (18 k-points) and 17 s (90 k-points) on 16 vCPUs (AMD EPYC).", "r²SCAN single point with band energies, 3 runs (48 atoms, 18 k-points): from 8 s (bands at 30 k-points) to 68 s (bands at 111 k-points) on 16 vCPUs, summing to 88 s.", "r²SCAN+SOC single point with band energies (48 atoms, 18 k-points, with a search for the band edges over many further k-points): 37 s on 16 vCPUs (Intel Xeon).", "Together these used 39 vCPU-minutes."]}}